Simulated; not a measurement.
{"formula": "Cr2SeS3", "space_group": "P3m1", "property": "magnetic ground state among collinear orders", "method": {"name": "r²SCAN+rVV10", "program": "dft", "known_error": "On insulators without a U in our tests, it told rightly whether a magnet has a net moment or is an antiferromagnet in 124 of 135, missed measured ordered moments by 0.4 μB on average, and gave an order to 9 of 22 that really have none. Its competing phases and elements may have used one too. Put on one zero, their energies agreed within 0.13 meV per atom in nine of ten, but about one magnetic run in fifty ended in another state."}, "notes": ["The moments are spins alone, and a site's is that within a sphere whose radius is about 0.4 of its atom's shortest bond.", "A label such as Cr1 counts that element's sites, in the structure's order.", "Without a U, the gap in r²SCAN+rVV10 of a compound with moments on an open d shell can be several times too narrow."], "caution": "Some of these results are doubtful; see the notes after them.", "structure": {"cell": {"a": 3.165, "c": 12.323}, "sites": [["Cr", "1a", 0, 0, 0], ["Cr", "1a", 0, 0, 0.4839], ["Se", "1b", "1/3", "2/3", 0.6163], ["S", "1b", "1/3", "2/3", 0.3693], ["S", "1c", "2/3", "1/3", 0.117], ["S", "1c", "2/3", "1/3", 0.883]], "relaxed_in": "r²SCAN+rVV10", "starting_structure": "a calculated one from the Open Quantum Materials Database"}, "values": {"magnetic_order": "antiferromagnetic", "kind_of_order_is_decided_in_this_method": true, "net_moment_μB_per_formula_unit": 0.0, "site_moments_μB": {"Cr1": [1.68, -1.68], "Cr2": [1.81, -1.81], "Se": [0.07, -0.07], "S1": [0.05, -0.05], "S2": [0.05, -0.05], "S3": [0.05, -0.05]}, "list_of_orders": [{"order": "the ground state's order (spins opposed in 2/3 of the Cr1–Cr1 pairs at 3.17 Å, 2/3 of the Cr2–Cr2 pairs at 3.17 Å, 1/3 of the Cr1–Cr1 pairs at 5.48 Å, all of the Cr1–Cr2 pairs at 5.96 Å and all at 6.36 Å)", "energy_meV_per_magnetic_atom": -249}, {"order": "spins opposed in 2/3 of the Cr1–Cr1 pairs at 3.17 Å, 2/3 of the Cr2–Cr2 pairs at 3.17 Å, 1/3 of the Cr1–Cr1 pairs at 5.48 Å, none of the Cr1–Cr2 pairs at 5.96 Å and none at 6.36 Å", "energy_meV_per_magnetic_atom": -248}, {"order": "spins opposed in 2/3 of the Cr1–Cr1 pairs at 3.17 Å, 2/3 of the Cr2–Cr2 pairs at 3.17 Å, 2/3 of the Cr1–Cr1 pairs at 5.48 Å, all of the Cr1–Cr2 pairs at 5.96 Å and none at 6.36 Å", "energy_meV_per_magnetic_atom": -204}, {"order": "parallel spins (2.1 μB on Cr)", "energy_meV_per_magnetic_atom": 0}]}, "ground_state": {"method": "r²SCAN+rVV10", "program": "dft", "energy_above_hull_meV_per_atom": 227}, "notes_on_the_results": {"notes": ["By their coarse meshes of k-points, the list's energies can be several meV off.", "Spins are opposed in 2/3 of the Cr1–Cr1 pairs at 3.17 Å and in 2/3 of the Cr2–Cr2 pairs at 3.17 Å.", "This is the lowest state found from 32 collinear starts. The list's distances and energies, per Cr, are from rougher runs with fewer k-points, on one structure close to the final one. With the two compared states relaxed and with the full k-points, this state lies 178 meV per Cr below parallel spins. The list leaves out further states, from −202 up. In the list, the states at −204 and 0 are metals.", "By our own fit to the orders' energies, the Cr2–Cr2 pairs at 3.17 Å favour opposed spins, yet this order has 1/3 of them parallel. So a non-collinear order, which this search leaves out, is likely to be lower.", "In its magnetic order, a distortion strains the crystal by up to 0.5%, which is averaged out in the structure that is given."]}}